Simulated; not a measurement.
{"material": "amorphous Si₄O₅N₂", "defect": "In in place of Si", "method": "These results are calculated by density functional theory, in the hybrid HSE06 unless a key names another functional. The film is modelled by 6 periodic cells, with no surface, which were chosen from 32 for a low energy, a wide gap and few dangling bonds. First learned NEP potentials quenched them from the melt at about 4 K/ps and a chosen density, with springs against gas molecules, and the learned PET-MAD-S 1.6 annealed those. r²SCAN then aged each by keeping whichever of over 100 local disturbances lowered it, and r²SCAN+rVV10 relaxed it to zero stress. Plain r²SCAN then relaxed its atoms once more. Each site is a random Si atom of a cell. The film only relaxes about the defect, and isn't melted or annealed with it, so an impurity that was there during growth may be bonded otherwise. Our plane-wave PAW DFT code relaxed each charge at fixed volume and spin, first in r²SCAN (500 eV) from distorted starts and from the neighbouring charges' structures, and then in HSE06 (450 eV) from the best of those, at the k-point (¼, ¼, ¼), with Γ too for the band edges. Spin–orbit coupling and zero-point motion are left out. Charged cells have Kumagai and Oba's correction, and vertical levels that of Gake et al., both in our own code, with the film's dielectric constants from perturbation theory in r²SCAN, at Γ in one to three of its cells.", "known_error": "In our tests, mostly on vacancies, H and main-group guests in oxides and nitrides, a site's thermodynamic level in HSE06 moved by 0.05 eV in VASP at the same structures (root mean square), by 0.2 in a cell four times as large, and by 0.2 with 60% more starts, which moved a mean of six sites by 0.1. Most hardly moved, and a few by 1 eV or more. Those starts moved HSE06's vertical levels by 0.4 eV, and formation energies in both HSE06 and r²SCAN by 0.2, apart from two sites in Si₃N₄. Where we compared them, HSE06's gaps of such cells lay from about 1.5 eV under measured ones (SiO₂ and AlN) to about 1 over (Nb₂O₅), so whether a level near an edge is in a real film's gap isn't settled.", "check_against_measurements": "We found no measured level of an identified defect in an amorphous nitride. In HSE06, eleven vertical levels in amorphous oxides were 0.9 eV from measured absorption, photoemission and detrapping energies (root mean square), which misses our bar of 0.6, though an absorption also has the attraction that these leave out. The error in a change was 1.2 eV, against 2.1 for predicting none. HSE06's thermodynamic levels in two silicate glasses failed against redox potentials in melts: under 80% of pairs were in order, and changes were worse than predicting none. A melt compensates each charge and these cells don't, and the errors follow the defect's charge, by about 1 eV for each unit.", "warnings": ["Some of these results are doubtful; see the notes after them."], "definitions": "A level is the Fermi level at which two relaxed charges are equal in energy, whatever barrier lies between them. A vertical level keeps the atoms of its first charge, and has no attraction between electron and hole. Each method's edges are its own highest filled and lowest empty levels of the same cell with nothing added. They can be tail states, and they and the film's own traps can lie on the miscoordinated atoms that a fast quench leaves. U is the level at which a charge gains an electron less that at which it loses one. It is given only at sites where every carrier is on or beside the defect, and the spin on the In changes in both steps with no bond between anions made or broken, so its mean needn't be the difference of the mean levels. A carrier counts as spread if under about half of it lies in a sphere of 15 atoms' volume. So small a cell can't hold a shallow, hydrogen-like state. A state with no unpaired electron is spin-restricted. Each method has its own state of each charge, which is the lowest that it found, except that one with a spread carrier has to be 0.7 eV lower to count, and one with a carrier trapped elsewhere 0.5 eV. Charges that weren't tried can be lower, as the film itself can trap further carriers. A bond is any contact within 0.45 Å of the covalent radii's sum that no third atom bridges at over 80°. Formation energies have the Fermi level at the method's own valence edge, and exchange atoms with tetragonal In and Si. They leave out what the glass itself gained, where undoing the defect shows a gain. If the In held all the change, its formal valence would be the charge plus 4. An atom's spin or share is that in its Voronoi cell.", "charges_tried": ["0", "−1", "−2"], "charges_left_out_as_too_large_for_the_cell": ["−3"], "site": "1 of 6", "place_angstrom": [5.89, 7.92, 8.93], "bonds_of_the_Si_that_was_there_in_r2scan": "O at 1.60, O at 1.60, O at 1.60, O at 1.62 Å", "the_host_cells_atoms_by_number_of_bonds_in_r2scan": {"N": {"3": 20}, "O": {"2": 50}, "Si": {"4": 40}}, "structure_before_relaxing_made_from_the_r2scan_host": {"lattice_angstrom": [[11.574, -0.04, 0.203], [-0.044, 11.236, -0.075], [0.204, -0.074, 11.599]], "positions_angstrom": {"N1": [2.67, 6.9, 1.96], "N2": [1.54, 3.91, 9.04], "N3": [3.67, 4.65, 10.01], "N4": [10.98, 0.37, 2.3], "N5": [0.62, 5.3, 3.11], "N6": [0.27, 7.25, 7.81], "N7": [1.15, 5.14, 0.28], "N8": [6.5, 8.74, 4.16], "N9": [10.29, 5.96, 1.54], "N10": [2.75, 3.07, 4.61], "N11": [1.92, 1.65, 2.44], "N12": [7.87, 10.14, 11.27], "N13": [1.7, 2.28, 6.72], "N14": [1.36, 7.11, 5.52], "N15": [8.42, 1.54, 7.54], "N16": [3.26, 4.47, 2.18], "N17": [1.49, 9.8, 2.0], "N18": [11.43, 2.34, 4.51], "N19": [8.1, 7.32, 2.9], "N20": [2.43, 0.16, 0.03], "O21": [5.03, 6.6, 9.18], "O22": [5.14, 10.23, 11.0], "O23": [9.09, 9.21, 4.62], "O24": [10.49, 8.68, 2.41], "O25": [7.11, 7.86, 7.9], "O26": [2.79, 9.64, 9.6], "O27": [0.71, 4.52, 5.67], "O28": [4.56, 1.7, 6.12], "O29": [4.95, 10.43, 5.58], "O30": [8.1, 6.98, 5.73], "O31": [11.71, 1.29, 11.48], "O32": [6.52, 8.1, 10.41], "O33": [8.93, 1.25, 0.52], "O34": [4.67, 2.24, 2.72], "O35": [6.33, 2.94, 8.44], "O36": [5.36, 6.6, 2.75], "O37": [9.65, 4.29, 3.81], "O38": [0.66, 7.75, 0.39], "O39": [8.67, 1.97, 4.79], "O40": [6.57, 4.82, 10.17], "O41": [9.39, 6.57, 8.12], "O42": [7.19, 5.27, 7.56], "O43": [3.96, 11.08, 2.03], "O44": [6.07, 8.76, 1.37], "O45": [10.72, 8.95, 6.55], "O46": [6.19, 0.11, 3.42], "O47": [8.95, 7.99, 0.44], "O48": [11.11, 3.14, 2.02], "O49": [4.96, 9.07, 8.33], "O50": [9.83, 3.55, 6.44], "O51": [6.29, 0.99, 0.99], "O52": [2.81, 6.11, 7.8], "O53": [3.79, 3.86, 7.25], "O54": [8.78, 3.76, 8.95], "O55": [-0.03, 10.13, 4.14], "O56": [10.63, 6.48, 5.3], "O57": [3.46, 11.07, 7.55], "O58": [9.87, 8.58, 9.67], "O59": [10.29, 10.28, -0.01], "O60": [2.61, 8.63, 7.2], "O61": [1.62, 1.22, 9.22], "O62": [2.36, 2.65, 11.34], "O63": [7.38, 11.01, 5.55], "O64": [10.97, 2.32, 8.45], "O65": [6.02, 0.39, 7.92], "O66": [7.38, 1.24, 10.1], "O67": [10.99, 6.29, 10.4], "O68": [3.18, 8.76, 0.27], "O69": [9.99, 0.11, 6.04], "O70": [4.81, 6.0, 0.34], "Si71": [4.82, 0.29, 6.83], "Si72": [9.46, 7.47, 1.89], "Si73": [10.55, 7.19, 9.12], "Si74": [10.32, 9.93, 5.36], "Si75": [7.99, 6.66, 7.31], "Si76": [7.72, 0.6, 11.55], "Si77": [11.48, 6.28, 0.26], "Si78": [3.31, 2.71, 6.21], "Si79": [10.71, 4.64, 2.61], "Si80": [1.83, 5.39, 1.9], "Si81": [1.97, 8.3, 1.23], "Si82": [9.33, 9.21, 11.08], "Si83": [0.55, 5.83, 4.74], "Si84": [7.03, 1.47, 8.54], "Si85": [4.16, 6.0, 1.83], "Si86": [5.09, 5.49, 10.39], "Si87": [9.56, 2.81, 7.87], "Si88": [7.22, 4.23, 8.8], "Si89": [0.19, 1.89, 2.67], "Si90": [10.39, 0.54, 0.69], "Si91": [3.44, 9.58, 8.15], "Si92": [3.52, 10.02, 10.98], "Si93": [2.18, 4.1, 10.68], "Si94": [6.43, 7.84, 2.67], "Si95": [6.4, 9.29, 11.47], "Si96": [2.42, 0.09, 1.76], "Si97": [11.45, 9.98, 2.73], "Si98": [1.88, 7.21, 7.16], "Si99": [1.03, 2.44, 8.3], "Si100": [5.31, 0.81, 2.28], "Si101": [11.34, 7.48, 6.39], "Si102": [2.99, 4.64, 8.42], "Si103": [8.55, 0.85, 5.99], "Si104": [1.13, 3.0, 5.26], "Si105": [1.7, 1.26, 10.84], "Si106": [8.04, 8.01, 4.49], "Si107": [6.23, 10.35, 4.61], "Si108": [3.19, 2.88, 2.95], "Si109": [9.87, 3.07, 4.88], "In110": [5.89, 7.92, 8.93]}}, "gap_in_hse06_ev": 5.95, "gap_in_r2scan_ev": 4.99, "levels": [{"charges": "0/−1", "above_valence_edge_in_hse06_ev": 1.42, "below_conduction_edge_in_hse06_ev": 4.53, "above_valence_edge_in_r2scan_ev": 0.93, "notes_on_hse06": ["Here the spin changes on the atoms beside the In, and hardly on the In itself."]}, {"charges": "−1/−2", "above_valence_edge_in_hse06_ev": 6.13, "below_conduction_edge_in_hse06_ev": -0.18, "above_valence_edge_in_r2scan_ev": 5.29, "notes_on_hse06": ["Here it lies above the conduction edge, so charge −2 is at best metastable."]}], "vertical_levels": [{"from_charge": "0", "to_charge": "−1", "above_valence_edge_in_hse06_ev": 3.32, "below_conduction_edge_in_hse06_ev": 2.63}, {"from_charge": "−2", "to_charge": "−1", "above_valence_edge_in_hse06_ev": 4.25, "below_conduction_edge_in_hse06_ev": 1.7}], "states_in_hse06": [{"charge": "0", "unpaired_electrons": 1, "carriers": "on or beside the defect", "lowest_of_the_charges_tried_at_fermi_levels": "below 1.42 eV", "formation_energy_in_r2scan_ev": 6.89, "bonds_of_the_added_In": "O at 1.98, O at 2.00, O at 2.13, N at 2.23, O at 2.42 Å", "atoms_with_most_spin": [{"atom": "N12", "spin": 0.61, "from_the_added_atom_angstrom": 2.2, "bonds": "Si at 1.77, Si at 1.77, In at 2.23 Å"}, {"atom": "O32", "spin": 0.34, "from_the_added_atom_angstrom": 2.1, "bonds": "Si at 1.62, In at 2.13 Å"}], "other_minima": [{"uncorrected_energy_over_this_in_hse06_ev": 0.26, "unpaired_electrons": 1}], "unpaired_electrons_tried_in_either_method": [1], "starts": {"HSE06": 4, "r²SCAN": 10}, "largest_force_ev_per_angstrom": 0.027, "relaxed_positions_of_atoms_that_moved_over_0.15_angstrom": {"N3": [3.74, 4.83, 10.07], "N6": [0.43, 7.22, 7.81], "N10": [2.79, 2.89, 4.64], "N12": [8.08, 10.35, 10.53], "N16": [3.16, 4.39, 2.37], "O21": [5.01, 7.16, 10.69], "O22": [5.09, 9.85, 10.86], "O25": [7.82, 8.53, 7.54], "O26": [2.79, 9.52, 9.49], "O28": [4.63, 1.8, 6.29], "O32": [7.18, 8.34, 10.5], "O35": [6.35, 3.21, 8.33], "O36": [5.3, 6.52, 3.02], "O40": [6.53, 5.02, 10.17], "O41": [9.53, 6.6, 8.04], "O42": [7.1, 5.81, 7.77], "O44": [5.89, 8.43, 1.34], "O49": [5.04, 9.08, 8.1], "O51": [6.27, 0.77, 0.88], "O52": [3.02, 6.27, 7.86], "O54": [8.73, 4.0, 8.84], "O58": [10.06, 8.54, 9.64], "O60": [2.65, 8.72, 7.05], "O64": [10.97, 2.56, 8.49], "O65": [6.1, 0.49, 8.0], "O66": [7.27, 1.53, 10.11], "O69": [9.95, 0.06, 6.18], "O70": [4.99, 5.36, 0.77], "Si75": [8.12, 6.99, 7.29], "Si76": [7.69, 0.63, 11.4], "Si84": [7.03, 1.76, 8.52], "Si85": [4.17, 5.82, 2.09], "Si86": [5.12, 5.55, 10.78], "Si87": [9.56, 2.99, 7.85], "Si88": [7.19, 4.55, 8.77], "Si92": [3.43, 9.92, 10.89], "Si95": [5.79, 8.41, 11.34], "Si98": [2.02, 7.25, 7.11], "Si102": [3.09, 4.78, 8.46], "In110": [6.81, 9.62, 8.84]}}, {"charge": "−1", "unpaired_electrons": 0, "lowest_of_the_charges_tried_at_fermi_levels": "above 1.42 eV", "formation_energy_in_r2scan_ev": 7.82, "correction_included_in_hse06_ev": 0.21, "bonds_of_the_added_In": "O at 1.98, O at 1.98, O at 1.98, O at 2.04 Å", "other_minima": [{"uncorrected_energy_over_this_in_hse06_ev": 0.24, "unpaired_electrons": 0}], "unpaired_electrons_tried_in_either_method": [0], "starts": {"HSE06": 2, "r²SCAN": 11}, "largest_force_ev_per_angstrom": 0.04, "relaxed_positions_of_atoms_that_moved_over_0.15_angstrom": {"O21": [4.7, 6.87, 9.56], "O22": [5.23, 10.02, 10.92], "O25": [7.58, 8.23, 7.6], "O26": [2.95, 9.7, 9.5], "O29": [4.9, 10.61, 5.41], "O30": [8.14, 6.8, 5.61], "O32": [6.89, 7.89, 10.64], "O40": [6.49, 4.95, 10.15], "O42": [7.09, 5.56, 7.67], "O49": [4.89, 9.34, 7.72], "O57": [3.29, 11.21, 7.38], "O60": [2.4, 8.73, 7.2], "O70": [4.83, 5.9, 0.47], "Si75": [8.09, 6.78, 7.24], "Si86": [5.02, 5.62, 10.47], "Si88": [7.17, 4.39, 8.8], "Si91": [3.37, 9.71, 7.96], "Si95": [6.51, 9.15, 11.51], "In110": [6.02, 8.14, 8.82]}}, {"charge": "−2", "unpaired_electrons": 1, "carriers": "on or beside the defect", "formation_energy_in_r2scan_ev": 13.11, "correction_included_in_hse06_ev": 1.09, "bonds_of_the_added_In": "O at 2.05, O at 2.14, O at 2.15, N at 2.38 Å", "atoms_with_most_spin": [{"atom": "In110", "spin": 0.49}, {"atom": "N12", "spin": 0.12, "from_the_added_atom_angstrom": 2.4, "bonds": "Si at 1.65, Si at 1.66, In at 2.38 Å"}], "other_minima": [{"uncorrected_energy_over_this_in_hse06_ev": 0.07, "unpaired_electrons": 1}], "unpaired_electrons_tried_in_either_method": [1], "starts": {"HSE06": 2, "r²SCAN": 13}, "largest_force_ev_per_angstrom": 0.017, "relaxed_positions_of_atoms_that_moved_over_0.15_angstrom": {"N3": [3.74, 4.79, 10.06], "N6": [0.43, 7.24, 7.84], "N12": [8.08, 10.31, 10.87], "N16": [3.15, 4.4, 2.35], "O21": [4.9, 7.14, 10.72], "O22": [5.15, 9.79, 10.9], "O25": [7.76, 8.44, 7.27], "O26": [2.86, 9.57, 9.48], "O30": [8.1, 6.72, 5.56], "O32": [7.17, 8.05, 10.19], "O35": [6.38, 3.21, 8.38], "O36": [5.32, 6.54, 2.96], "O40": [6.53, 5.04, 10.17], "O41": [9.54, 6.64, 8.01], "O42": [7.13, 5.72, 7.72], "O44": [6.04, 8.34, 1.19], "O45": [10.87, 8.96, 6.57], "O49": [5.15, 9.24, 8.11], "O52": [3.01, 6.17, 7.82], "O54": [8.77, 4.0, 8.87], "O58": [10.07, 8.59, 9.68], "O60": [2.75, 8.64, 7.1], "O64": [10.95, 2.52, 8.49], "O65": [5.91, 0.71, 7.9], "O66": [7.29, 1.51, 10.13], "O68": [3.03, 8.77, 0.29], "O70": [4.97, 5.31, 0.75], "Si75": [8.11, 6.92, 7.2], "Si84": [7.0, 1.7, 8.55], "Si85": [4.17, 5.83, 2.05], "Si86": [5.11, 5.55, 10.76], "Si87": [9.53, 2.97, 7.86], "Si88": [7.21, 4.53, 8.8], "Si91": [3.63, 9.58, 8.06], "Si95": [5.95, 8.33, 11.14], "Si98": [2.03, 7.23, 7.14], "In110": [7.13, 9.68, 8.78]}}], "notes_on_the_results": {"warnings": ["HSE06 often shares a hole between two O in silica, as at five of our six sites of Al there, where spin resonance finds it on one."]}}